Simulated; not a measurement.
{"formula": "FeMo2S4", "space_group": "C2/c", "property": "band gap", "method": {"name": "HSE06, without phonons or spin–orbit coupling", "program": "dft", "known_error": "In our tests on 44 magnetic insulators of 3d metals, HSE06 missed the measured gap, mostly an edge of absorption, by 0.7 eV on average, and was usually too wide."}, "notes": ["HSE06's band edges were sought on its k-mesh, at points where the ground state's bands lie at or near their edges, and where its own levels pointed to a narrower gap. So a place that symmetry doesn't fix is usually taken from those bands, and is only rough.", "HSE06 can open a false gap in a magnetic chalcogenide, pnictide or intermetallic compound of V, Cr, Fe, Co or Ni that is really a metal, or make a real gap far too wide: in one of our tests three times the measured one.", "Coordinates of k are in the reciprocal axes of the conventional cell.", "The remaining notes are on the crystal's structure and ground state.", "r²SCAN's large moments can open a gap in a chalcogenide or pnictide of Fe, Co or Ni that is really a metal, as FeSe is, though a real gap may also be over twice as wide.", "r²SCAN can choose the wrong magnetic order, or give one to a crystal that really has none.", "r²SCAN puts the magnetic metals Cr, Fe and Co too low in energy beside many of their compounds, so this crystal's energy above the hull may be too high."], "structure": {"cell": {"a": 11.9, "b": 6.557, "c": 13.024, "beta": 114.92}, "sites": [["Fe", "8f", 0.241, 0.1232, 0.2496], ["Mo", "8f", 0.0897, 0.1512, 0.9923], ["Mo", "8f", 0.0985, 0.4009, 0.4939], ["S", "8f", 0.0177, 0.1283, 0.1344], ["S", "8f", 0.0387, 0.3807, 0.6466], ["S", "8f", 0.2348, 0.133, 0.8872], ["S", "8f", 0.2471, 0.3797, 0.3948]], "relaxed_in": "r²SCAN", "starting_structure": "a measured one from the Crystallography Open Database"}, "values": {"band_gap_eV": 1.11, "gap_type": "indirect", "valence_top_at": "Γ", "conduction_bottom_at": "near k = (0, 0.4, 0)", "least_direct_gap_eV": 1.17, "least_direct_gap_at": "Γ"}, "ground_state": {"method": "r²SCAN", "program": "dft", "energy_above_hull_meV_per_atom": 69, "band_gap_eV": 0.3, "magnetic_order": "antiferromagnetic"}, "notes_on_the_results": {"notes": ["The remaining notes are on the crystal's structure and ground state.", "The crystal's relaxation began in space group Cc with 28 atoms in the primitive cell, and ended within 0.03 Å of the higher symmetry of space group C2/c."]}, "run_times": {"this_property": ["HSE06 single point with band energies (28 atoms, 15 k-points, bands at 8 k-points, spin-polarised): 6.4 min on 16 vCPUs (AMD EPYC)."]}}